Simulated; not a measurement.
{"what": "The least recoil energy that knocks CuO₂ off a surface, as in sputtering and in the ion step of plasma atomic layer etching", "surface": "bare Cu(111), then modified (added O: 6 in the cell, or 9.1 per nm²)", "kick": "It's given to the group CuO₂, led by its Cu, with ligands that it shared with its neighbours, along the outward normal. All its atoms get the same velocity, whereas a real collision usually hits one. Of a recoil of the Cu alone, only 67% would be the motion of the group as a whole, so its threshold could be quite different.", "series": "Other records change the material, its ending, the modifier, its coverage, the kicked atoms or the angle.", "method": "Born–Oppenheimer molecular dynamics in plane-wave PAW DFT, with r²SCAN in VASP, a cutoff of 400 eV and no dipole correction. It has a shifted 2×2 mesh, Gaussian smearing of 0.2 eV, whose free energy it follows, and the PAW files Cu and O.", "search": "The kicked atoms are given one common velocity, and the rest start still, at 0 K. Velocity Verlet moves them on VASP's forces, with no thermostat and a time step that keeps each move under about 0.1 Å. As bonds stretch, the electrons are solved again from spin-polarised starts, and a lower state is taken. A trial near the threshold then goes back to about where that state became the lower. The energy that it still gains is added to the outward motion of the kicked atoms and their ligands. A trial ends once the leading atom has turned back, or has come clear, with whatever it carries, by 2.5 Å more than the covalent radii's sum and at least 4 Å, or by 0.8 Å less once it's over the whole slab and pulled by under 0.2 eV/Å. One that does neither in 1.6 ps or 700 steps, or that nears the slab's next image, counts as not leaving. One that is clear counts as leaving if it has energy to spare. That is its kinetic energy along the normal, less the binding that remains and the numerical drift of the total energy, of which a hot molecule, or one with atoms that weren't kicked, is charged only its rise's share. The binding comes from the slab and the fragment calculated apart, each neutral and as it stands. Kicks are tried until one that takes it off and one that doesn't lie within 6%. That assumes that a stronger kick never does less, which can fail where the atom runs into others or can take them with it. Where that seemed likely, a weaker kick was tried too.", "limits": "This is one site and one direction, and counts only the first flight. What leaves is taken to be neutral, and the electrons stay in their lowest state that was found. Their total spin is free to change, which a real flight may be too quick for, and would then cost more. There are no vibrations, which would spread the threshold, and no spin–orbit coupling, which would lower it for a heavy open-shell atom. It isn't the ion energy at which sputtering begins, since an ion passes on only part of its energy, and that has to be turned outwards.", "check_against_measurements": "Three thresholds in r²SCAN were checked against electron-beam damage. A threshold's largest part is the energy to free an atom, which was checked by 24 elements' cohesive energies, without zero-point or spin–orbit terms. In r²SCAN those are a mean of 0.36 eV (6%) off, and the differences between elements 0.51 eV (25%), of which 94% have the right sign. The three thresholds meet the marks that were set beforehand, but those differences miss theirs, of 20%, so a comparison between elemental solids is rough. Cu's own cohesive energy is 3.86 eV, 10.7% over the measured one (Kittel, 2005). Its bonds to other elements weren't checked.", "slab": "Cu₆₀O₆, over 66 Å². The slab was cut from the bulk crystal, with 5 atomic layers. The lowest 2 are held at the bulk's places. The modified layer is the lowest, in r²SCAN+rVV10 in our DFT code, of those that learned potentials proposed after 8,594 trial structures. A plasma leaves a layer that is less ordered, and often thicker. Its lattice is r²SCAN+rVV10's, from our DFT code. Its free atoms were relaxed in r²SCAN in VASP, to a largest force of 0.04 eV/Å.", "threshold_in_r²SCAN": {"eV": 12.5, "between_eV": [12.32, 12.96], "found": "where the spare energy vanishes, by interpolation", "the_Cu_leaves_just_above_it_as": "CuO"}, "the_kicked_atoms": {"about": "In r²SCAN, before the kick. Bonds are judged by distance, up to 1.25 times the covalent radii's sum, but none is counted between a compound's cations, and only one for an H on a non-metal. Bader's charges scatter by about 0.1 e between like atoms.", "kicked_mass_Da": 95.5, "depth_of_the_Cu_under_the_highest_atom_Å": 0.75, "bonds_to_the_rest_Å": {"Cu–Cu": [2.48, 2.48, 2.71, 2.8, 2.95, 2.96], "O–Cu": [1.83, 1.83, 1.83, 1.83]}, "bonds_within_the_group_Å": {"Cu–O": [1.81, 1.83]}, "Bader_charges_e": {"the_kicked_Cu": 0.62, "the_whole_group": -1.41, "mean_of_the_atoms_that_hold_it": {"Cu": 0.49}}}, "frozen_removal_energy": {"about": "The energy to take the kicked atoms far away with every atom frozen, theirs and the slab's, as single points on the r²SCAN structure. The slab and the free atoms are each neutral, and each the lowest that a few starting spins led to. The other methods start from r²SCAN's electronic states, and only rVV10 has long-range dispersion. Nothing relaxes, so it's more than a desorption energy.", "eV": {"r²SCAN": 10.03, "r²SCAN+rVV10": 10.37, "PBEsol": 10.37, "RPBE": 8.06}, "the_methods": "agree that it costs energy", "spread_eV": 2.31, "spread_%_of_r²SCAN's": 23.0, "moments_in_r²SCAN_μB": {"free CuO₂": 3, "the slab that is left": 0.0}}, "trials_in_r²SCAN": [{"kick_eV": 12.32, "outcome": "CuO comes clear, but would fall back", "kicked_atoms_that_the_Cu_left_behind": ["O"], "after_fs": 230, "steps_calculated": 90, "highest_rise_of_the_group's_centre_Å": 3.83, "binding_that_remains_eV": 0.17, "spare_eV": -0.41, "gained_by_changes_of_spin_state_eV": 0.01, "drift_of_the_total_energy_%_of_the_kick": 5.7}, {"kick_eV": 12.96, "outcome": "CuO leaves", "kicked_atoms_that_the_Cu_left_behind": ["O"], "after_fs": 149, "steps_calculated": 66, "highest_rise_of_the_group's_centre_Å": 3.9, "binding_that_remains_eV": 0.12, "spare_eV": 1.07, "gained_by_changes_of_spin_state_eV": 0.01, "drift_of_the_total_energy_%_of_the_kick": 5.1}, {"kick_eV": 13.07, "outcome": "CuO leaves", "kicked_atoms_that_the_Cu_left_behind": ["O"], "after_fs": 147, "steps_calculated": 66, "highest_rise_of_the_group's_centre_Å": 3.93, "binding_that_remains_eV": 0.12, "spare_eV": 1.27, "gained_by_changes_of_spin_state_eV": 0.01, "drift_of_the_total_energy_%_of_the_kick": 5.2}, {"kick_eV": 14.34, "outcome": "CuO leaves", "kicked_atoms_that_the_Cu_left_behind": ["O"], "after_fs": 134, "steps_calculated": 67, "highest_rise_of_the_group's_centre_Å": 4.88, "binding_that_remains_eV": 0.01, "spare_eV": 2.97, "gained_by_changes_of_spin_state_eV": 0.02, "drift_of_the_total_energy_%_of_the_kick": 4.4}], "the_slowest_flight_that_left": {"about": "In r²SCAN, after the kick of 12.96 eV. The rise, the kinetic energy and the pull are along the normal, for the centre of mass of the kicked atoms with any ligands that hung on them, less any that have broken away. Their moment is that within the PAW spheres, which hold only part of it.", "columns": ["fs", "rise_Å", "kinetic_energy_eV", "the_cell's_potential_energy_eV", "pull_back_eV_per_Å", "moment_μB"], "rows": [[10.06, 0.5, 11.32, 1.61, 5.64, 0.0], [22.75, 1.06, 7.82, 4.14, 6.43, 0.0], [36.26, 1.54, 4.95, 5.3, 5.74, 0.93], [53.55, 2.01, 2.6, 6.04, 3.07, 0.84], [77.24, 2.56, 2.99, 8.03, 1.78, 0.9], [98.73, 3.02, 1.53, 9.19, 3.19, 1.06], [128.48, 3.51, 1.98, 9.07, -1.3, 0.89]], "hardest_pull_eV_per_Å": 6.5, "at_a_rise_of_Å": 0.98, "as_CuO_comes_clear": {"angle_from_the_normal_deg": 20, "kinetic_energy_of_its_sideways_motion_eV": 0.22, "kinetic_energy_of_its_rotation_and_vibration_eV": 0.33, "kinetic_energy_of_the_slab_eV": 1.66, "largest_move_of_an_atom_of_the_slab_Å": 1.39}}, "tests_of_the_method": {"The frozen removal energy in r²SCAN on a shifted 4×4 mesh": {"eV": 10.02, "difference_eV": -0.01, "difference_%": -0.1}}, "structure": {"about": "In Å, with atoms counted from 0.", "cell": [[8.721, 0.0, 0.0], [-4.36, 7.553, 0.0], [0.0, 0.0, 24.8]], "symbols": ["Cu", "Cu", "Cu", "Cu", "Cu", "Cu", "Cu", "Cu", "Cu", "Cu", "Cu", "Cu", "Cu", "Cu", "Cu", "Cu", "Cu", "Cu", "Cu", "Cu", "Cu", "Cu", "Cu", "Cu", "Cu", "Cu", "Cu", "Cu", "Cu", "Cu", "Cu", "Cu", "Cu", "Cu", "Cu", "Cu", "Cu", "Cu", "Cu", "Cu", "Cu", "Cu", "Cu", "Cu", "Cu", "Cu", "Cu", "Cu", "Cu", "Cu", "Cu", "Cu", "Cu", "Cu", "Cu", "Cu", "Cu", "Cu", "Cu", "Cu", "O", "O", "O", "O", "O", "O"], "positions": [[-1.454, 2.518, 2.0], [-1.454, 5.035, 2.0], [-3.634, 6.294, 2.0], [0.727, 1.259, 2.0], [0.727, 3.776, 2.0], [2.907, 0.0, 2.0], [2.907, 2.518, 2.0], [2.907, 5.035, 2.0], [0.727, 6.294, 2.0], [5.087, 1.259, 2.0], [5.087, 3.776, 2.0], [7.267, 0.0, 2.0], [-0.727, 1.259, 4.056], [-0.727, 3.776, 4.056], [-2.907, 5.035, 4.056], [1.454, 0.0, 4.056], [1.454, 2.518, 4.056], [-0.727, 6.294, 4.056], [3.634, 1.259, 4.056], [3.634, 3.776, 4.056], [1.454, 5.035, 4.056], [5.814, 0.0, 4.056], [5.814, 2.518, 4.056], [3.634, 6.294, 4.056], [0.002, -0.003, 6.126], [0.001, 2.511, 6.197], [-2.195, 3.779, 6.183], [-2.171, 6.272, 6.146], [2.17, 1.257, 6.164], [-0.018, 5.008, 6.168], [4.351, -0.003, 6.127], [4.349, 2.506, 6.16], [2.168, 3.771, 6.183], [2.177, 6.282, 6.105], [6.539, 1.256, 6.112], [4.354, 5.025, 6.177], [-3.613, 6.208, 8.166], [0.679, 1.29, 8.306], [-1.453, 2.498, 8.215], [-1.447, 4.976, 8.29], [2.953, 0.004, 8.215], [0.755, 3.77, 8.357], [0.688, 6.28, 8.152], [5.097, 1.234, 8.238], [2.905, 2.52, 8.264], [2.897, 5.052, 8.272], [7.234, -0.033, 8.166], [5.056, 3.709, 8.298], [-3.279, 4.585, 10.721], [-0.669, 0.888, 12.226], [-2.053, 1.261, 10.199], [-6.406, 3.846, 10.32], [-0.776, 6.591, 10.542], [-0.414, 3.381, 10.656], [1.804, 6.297, 10.219], [4.386, 2.304, 10.321], [2.09, 1.419, 11.331], [4.126, 6.996, 10.251], [1.066, 7.755, 12.119], [3.216, 5.685, 12.165], [-1.483, 4.873, 10.308], [-2.863, 7.534, 9.556], [-0.536, 8.264, 11.379], [-1.78, -0.352, 12.978], [3.854, 4.09, 11.531], [0.482, 2.195, 11.727]], "held_atoms": [0, 1, 2, 3, 4, 5, 6, 7, 8, 9, 10, 11, 12, 13, 14, 15, 16, 17, 18, 19, 20, 21, 22, 23], "kicked_atoms": [49, 65, 63], "direction_of_the_kick": [0, 0, 1], "moves_of_over_0.2_Å_by_the_end_of_the_trial_at_12.96_eV": {"Cu 37": [0.04, -0.05, 0.4], "Cu 39": [-0.03, 0.02, 0.25], "Cu 40": [-0.11, 0.01, 0.26], "Cu 49": [0.53, 0.02, 4.64], "Cu 50": [0.07, 0.0, 0.23], "Cu 51": [-0.05, -0.14, 0.24], "Cu 52": [0.01, -0.08, 0.21], "Cu 53": [0.27, -0.2, -0.17], "Cu 54": [0.02, 0.07, 0.22], "Cu 55": [-0.08, -0.24, 0.11], "Cu 56": [-1.27, 0.03, 0.55], "Cu 57": [0.1, 0.16, 0.31], "Cu 58": [0.21, 0.19, 0.28], "Cu 59": [0.12, 0.36, 0.31], "O 60": [0.14, -0.11, 0.16], "O 61": [0.07, 0.39, 0.83], "O 62": [0.27, -0.16, 0.22], "O 63": [-0.11, 0.02, 0.77], "O 64": [0.02, 0.55, 0.09], "O 65": [0.18, -2.44, 4.07]}}, "run_times": ["r²SCAN relaxation in VASP (66 atoms): 2,244 s on 32 vCPUs (AMD EPYC).", "single point in VASP (r²SCAN), 8 runs (63 to 66 atoms): 352 to 4,645 s each on 32 vCPUs (AMD EPYC, Intel Xeon).", "single points of a free atom or molecule in VASP, in several spin states (r²SCAN), 5 runs (2 to 3 atoms): 102 to 219 s each on 16 vCPUs (AMD EPYC).", "a leg of a r²SCAN trajectory in VASP, 12 runs (66 atoms): 4,111 to 9,360 s each on 32 vCPUs (AMD EPYC, Intel Xeon).", "single points in VASP (r²SCAN, r²SCAN+rVV10, PBEsol, RPBE), 2 runs (63 to 66 atoms): 493 to 641 s each on 32 vCPUs (AMD EPYC).", "single points of a free atom or molecule in VASP, in several spin states (r²SCAN, r²SCAN+rVV10, PBEsol, RPBE) (3 atoms): 349 s on 16 vCPUs (Intel Xeon).", "r²SCAN single point in VASP, with Bader's charges by critic2 (66 atoms): 312 s on 32 vCPUs (AMD EPYC)."]}